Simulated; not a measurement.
{"material": "amorphous Sb₃₆As₁₄Se₅₀", "family": "infrared chalcogenide glasses", "design": {"base": "Se", "second": "Sb", "second_percent": 36, "third": "As", "third_percent": 14, "fourth": null, "fourth_percent": 0}, "nominal_atomic_percent": {"As": 14.0, "Sb": 36.0, "Se": 50.0}, "method": "One cell of this glass, which learned potentials quenched from the melt and DFT then relaxed. One cell's values scatter about the glass's. The melts were cooled under a load, which was chosen to bring six trial glasses near their measured densities. So fast a quench leaves more disorder than a real glass has, and the composition may really crystallise or unmix. VASP then calculated the cells in r²SCAN+rVV10 at one k-point, without spin. A cell counts as relaxed if no force is over 0.15 eV/Å. A learned potential proposes how the ions follow a strain or a field, and directions in which it slides are pinned. That can leave one cell's modulus a fifth too high. The moduli are Voigt's averages, an upper bound. Neighbours are counted within 0.4 Å of the sum of their covalent radii but not across four-membered rings, and their means are over the atoms. The mean bond length averages each kind of bond's median. The formation energy is from the elements' crystals and molecules, whose runs had their own cutoff and k-meshes, with no correction. The electrons' responses are plain r²SCAN's. The spectrum is of independent electrons on a finer mesh, with the empty bands raised by HSE06's shift. Tauc's line is fitted where α is 100,000 to 400,000 per cm. The index is at 1550 nm, from that spectrum alone. The index leaves out the defects' absorption, below the Tauc gap or under 0.25 eV in r²SCAN. A nearly gapless cell's index can be a fifth from the others'.", "check_against_measurements": {"summary": "Against measurements on chalcogenide films and glasses, this method's mean error, and its root-mean-square error in a change, were: density 3% low and 4% (32 cases, and 1 with no value); Young's modulus 14% low and 20% (32 cases); index 7% high and 11% (18 cases); dielectric constant κ 4% high and 24% (8 cases, and 2 with no value); Tauc gap 22% low and 29% (27 cases). Over amorphous materials of all sorts, they were 1% high and 2% for 50 bond lengths, and 1% high and 13% for 53 coordination numbers. Between like materials the Tauc gap did no better than predicting no change. There were too few cases to judge dielectric constant κ. No formation energy or thermal conductivity was compared.", "properties": {"density": {"bar": "met", "least_change_taken_as_resolved": "10%"}, "Young's modulus": {"bar": "missed, with an error in a change of 20%, against a bar of 13% and 44% for predicting no change", "least_change_taken_as_resolved": "22%"}, "refractive index": {"bar": "missed, with an error in a change of 11%, against a bar of 3.5% and 22% for predicting no change", "least_change_taken_as_resolved": "13%"}, "mean bond length": {"bar": "missed, with an error in a change of 2.7% among films, against a bar of 2% and 22% for predicting no change", "least_change_taken_as_resolved": "4%"}, "mean coordination number": {"bar": "missed, with an error in a change of 13% (15% among films), against a bar of 10% and 69% for predicting no change", "least_change_taken_as_resolved": "17%"}}, "failed": {"Tauc gap, between like materials": "an error in a change of 29%, against a bar of 9% and 24% for predicting no change"}}, "atoms_in_the_cell": {"As": 14, "Sb": 36, "Se": 50}, "density_g_per_cm3": 5.167, "youngs_modulus_gpa": 17.867, "mean_coordination": 2.58, "mean_bond_length_angstrom": 2.62, "formation_energy_ev_per_atom": -0.126, "static_dielectric_constant": 21.904, "refractive_index": 3.425, "tauc_gap_ev": 1.252, "bulk_modulus_gpa": 16.935, "shear_modulus_gpa": 6.747, "electronic_dielectric_constant": 10.894, "hse06_gap_between_levels_at_gamma_ev": 1.055, "failures": [], "structure_from_the_learned_potential": {"cubic_cell_side_angstrom": 14.374, "positions_angstrom": {"As": [[12.542, 10.475, 9.863], [6.283, 1.191, 11.284], [9.561, 8.655, 5.791], [4.139, 1.937, 7.002], [6.948, 4.889, 4.488], [0.963, 14.073, 6.157], [13.043, 14.295, 0.654], [10.076, 6.51, 4.672], [12.248, 2.336, 0.766], [0.019, 4.903, 13.975], [0.356, 6.658, 5.489], [0.878, 3.605, 6.217], [12.861, 3.247, 12.954], [1.712, 1.561, 7.545]], "Sb": [[13.722, 8.937, 4.425], [3.575, 8.62, 1.925], [12.337, 4.385, 2.677], [9.976, 12.074, 0.372], [1.507, 4.716, 11.736], [6.228, 13.321, 8.668], [2.106, 12.709, 0.542], [2.614, 10.938, 5.651], [11.618, 8.245, 0.753], [8.907, 4.77, 6.377], [13.222, 3.614, 9.522], [1.1, 0.888, 10.377], [6.353, 5.804, 9.578], [11.143, 8.38, 11.046], [9.924, 12.618, 7.769], [10.764, 4.94, 12.742], [5.985, 14.116, 4.093], [7.247, 9.144, 11.6], [1.758, 3.171, 0.733], [8.077, 2.98, 2.889], [13.116, 0.782, 5.051], [13.925, 12.635, 7.955], [3.351, 9.099, 12.402], [9.694, 1.454, 0.467], [5.833, 11.526, 14.307], [6.255, 9.488, 7.779], [12.435, 6.437, 6.967], [7.683, 10.634, 3.081], [0.026, 11.154, 11.715], [5.06, 0.943, 0.127], [2.018, 7.363, 7.498], [9.742, 1.515, 10.132], [4.171, 5.105, 4.77], [7.978, 6.796, 2.931], [12.322, 11.786, 3.181], [4.875, 5.426, 14.12]], "Se": [[0.606, 10.277, 7.118], [12.45, 11.098, 0.517], [4.649, 11.292, 8.832], [4.994, 8.047, 9.533], [13.696, 7.547, 2.148], [11.935, 12.45, 6.041], [11.006, 12.288, 10.148], [1.348, 10.344, 3.419], [12.973, 3.29, 6.916], [9.585, 9.621, 12.785], [8.291, 9.996, 9.401], [5.579, 7.929, 0.321], [3.277, 0.218, 1.875], [4.425, 11.143, 2.108], [10.121, 0.817, 7.629], [1.798, 9.059, 0.048], [12.938, 7.842, 12.89], [10.711, 3.024, 4.108], [7.94, 1.252, 4.816], [0.349, 2.728, 4.056], [7.657, 6.546, 11.723], [8.116, 6.739, 7.903], [10.567, 14.019, 13.125], [13.041, 0.762, 9.715], [0.591, 0.237, 13.606], [14.183, 13.84, 2.849], [3.769, 5.272, 7.319], [10.565, 5.537, 0.985], [7.034, 13.659, 0.867], [7.389, 2.44, 9.516], [3.153, 2.944, 12.865], [5.611, 2.917, 1.66], [2.903, 5.486, 1.417], [8.888, 3.108, 13.011], [6.532, 8.575, 4.14], [4.452, 0.472, 9.87], [10.363, 13.431, 2.652], [3.833, 12.554, 12.925], [3.855, 2.538, 4.674], [4.53, 14.024, 6.337], [7.202, 12.035, 5.191], [10.658, 3.963, 9.683], [11.539, 8.935, 7.081], [13.493, 6.451, 9.325], [10.134, 9.711, 3.587], [3.685, 8.575, 5.886], [1.407, 9.222, 10.688], [1.561, 12.709, 10.091], [7.423, 13.456, 11.153], [3.523, 6.394, 11.958]]}}, "structure_relaxed_by_dft": {"cubic_cell_side_angstrom": 14.446, "positions_angstrom": {"As": [[12.7, 10.43, 9.799], [6.461, 1.107, 11.631], [9.604, 8.721, 5.813], [4.086, 1.95, 7.313], [6.84, 5.04, 4.093], [1.035, 0.021, 6.228], [13.15, 13.976, 0.785], [10.181, 6.612, 4.681], [12.703, 2.527, 0.853], [0.097, 5.157, 14.109], [0.214, 6.648, 5.629], [0.896, 4.285, 5.864], [13.119, 3.403, 13.069], [1.658, 1.673, 7.926]], "Sb": [[13.851, 9.332, 4.128], [3.817, 8.632, 1.921], [12.267, 4.598, 2.574], [9.902, 12.349, 0.318], [1.466, 4.909, 11.826], [6.381, 13.248, 8.931], [2.004, 12.472, 0.691], [2.778, 10.864, 5.697], [11.71, 8.293, 0.618], [8.766, 4.723, 5.957], [13.402, 3.177, 9.074], [1.402, 0.661, 10.434], [6.396, 5.745, 9.489], [11.347, 8.329, 10.959], [10.087, 12.427, 7.829], [11.006, 5.004, 12.552], [5.859, 14.289, 4.396], [7.429, 9.024, 11.6], [1.76, 3.335, 0.764], [7.739, 2.947, 2.697], [13.287, 1.181, 5.056], [14.063, 12.83, 7.87], [3.542, 9.169, 12.479], [10.158, 1.664, 0.649], [5.933, 11.662, 14.188], [6.287, 9.49, 7.842], [12.415, 6.534, 7.149], [7.689, 10.872, 3.167], [0.1, 11.064, 11.691], [4.763, 0.797, 0.194], [1.827, 7.38, 7.703], [9.841, 1.423, 10.31], [3.362, 4.968, 5.137], [8.195, 7.002, 2.847], [12.371, 11.844, 3.333], [4.929, 5.419, 14.174]], "Se": [[0.571, 10.45, 6.956], [12.514, 11.489, 0.578], [4.778, 11.238, 9.155], [5.07, 8.0, 9.58], [13.836, 7.731, 2.017], [12.029, 12.908, 6.063], [11.199, 12.288, 10.202], [1.706, 10.36, 3.359], [12.294, 2.917, 6.737], [9.727, 9.499, 12.774], [8.439, 9.874, 9.366], [5.791, 7.855, 0.268], [3.085, 14.439, 1.983], [4.687, 11.134, 1.99], [9.473, 0.48, 7.88], [1.98, 8.997, 0.05], [13.121, 7.959, 12.874], [10.525, 3.092, 3.738], [7.799, 1.456, 4.865], [0.201, 3.22, 3.785], [7.833, 6.425, 11.573], [7.944, 6.663, 7.608], [10.841, 14.306, 13.287], [13.26, 0.702, 9.923], [0.486, 14.155, 13.67], [0.03, 13.506, 2.844], [3.407, 5.221, 7.758], [10.548, 5.875, 0.655], [6.894, 13.84, 0.855], [7.545, 2.585, 10.005], [2.971, 3.005, 12.846], [5.177, 2.782, 1.799], [3.041, 5.568, 1.505], [9.212, 3.247, 13.185], [6.631, 8.665, 4.138], [4.678, 0.401, 10.145], [9.924, 13.558, 2.526], [3.748, 12.441, 12.997], [3.736, 2.375, 4.961], [4.563, 14.093, 6.745], [7.1, 12.147, 5.365], [10.906, 3.802, 9.754], [11.739, 9.093, 6.878], [13.57, 6.762, 9.44], [10.102, 9.887, 3.704], [3.683, 8.473, 6.079], [1.56, 9.128, 10.77], [1.645, 12.549, 10.022], [7.656, 13.495, 11.412], [3.626, 6.409, 11.997]]}}, "run_times": ["melt and quench on a learned NEP in LAMMPS, and an anneal on PET-MAD-S 1.6, 6 runs (100 atoms): 778 to 1,919 s each on 4 vCPUs (AMD EPYC).", "r²SCAN+rVV10 relaxation in VASP, 6 runs (100 atoms): 791 to 2,071 s each on 16 vCPUs (AMD EPYC, Intel Xeon).", "r²SCAN response to a field in VASP, 4 runs (100 atoms): 1,607 to 2,689 s each on 16 vCPUs (AMD EPYC, Intel Xeon).", "r²SCAN+rVV10 force constants in VASP, 4 runs (100 atoms): 552 to 750 s each on 16 vCPUs (AMD EPYC).", "r²SCAN+rVV10 elastic constants in VASP, 6 runs (100 atoms): 671 to 828 s each on 16 vCPUs (AMD EPYC, Intel Xeon).", "HSE06 levels in VASP, 4 runs (100 atoms): 186 to 488 s each on 16 vCPUs (AMD EPYC, Intel Xeon).", "r²SCAN optical spectrum in VASP, 4 runs (100 atoms): 335 to 678 s each on 16 vCPUs (AMD EPYC, Intel Xeon)."]}